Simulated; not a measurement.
{"formula": "Sc5Mg4Zn2", "space_group": "Pbam", "property": "plasma frequency and Fermi velocity", "method": {"name": "r²SCAN", "program": "The DFT code and BoltzTraP2 26.3.1", "known_error": "In our tests on 28 metals, its plasma frequencies missed the measured ones by 13% in the median and were mostly too high, most of all in the magnets Fe and FeSn, at 1.7 and 2.6 times the measured."}, "notes": ["BoltzTraP2 interpolated the bands from 1404 irreducible k-points. The sums over the Fermi surface are at 300 K, without spin–orbit coupling. The plasma frequency is Drude's, unscreened. All electrons are taken to have one mean free path λ, which isn't calculated. Correlations that make electrons heavier are left out.", "These are the figures of the magnetic order that is given, and can change much with that order."], "caution": "The crystal's structure or ground state is in some doubt; see the notes after the results.", "structure": {"cell": {"a": 7.815, "b": 17.716, "c": 3.439}, "sites": [["Sc", "2a", 0, 0, 0], ["Sc", "4g", 0.1224, 0.4202, 0], ["Sc", "4g", 0.2497, 0.7164, 0], ["Mg", "4h", 0.0741, 0.8503, 0.5], ["Mg", "4h", 0.2048, 0.5669, 0.5], ["Zn", "4h", 0.0393, 0.3017, 0.5]], "relaxed_in": "r²SCAN", "starting_structure": "a calculated one from the Alexandria database"}, "values": {"plasma_frequency_eV": 2.51, "rms_fermi_velocity_1e5_m_per_s": 2.53, "resistivity_times_mean_free_path_1e-16_ohm_m2": 22.0, "lowest_plasma_frequency_eV": 1.74, "highest_plasma_frequency_eV": 3.44, "resistivity_times_mean_free_path_along_best_axis_1e-16_ohm_m2": 13.4, "resistivity_times_mean_free_path_along_worst_axis_1e-16_ohm_m2": 39.3, "spin_polarisation_of_current_percent": -6}, "ground_state": {"method": "r²SCAN", "program": "dft", "energy_above_hull_meV_per_atom": 22, "magnetic_order": "ferromagnetic", "kind_of_order_is_decided_in_this_method": false}, "notes_on_the_results": {"notes": ["The plasma frequency is 3.44 eV along c, 2.02 along a and 1.74 along b, with a root mean square of 2.51.", "The resistivity times λ is 13.4 × 10⁻¹⁶ Ω m² along c, 27.8 along a and 39.3 along b, with a harmonic mean of 22.0.", "The mean plasma frequency is 1.72 eV for the majority spin and 1.83 eV for the minority spin, which add in squares. In these sums the two spins have 0.44 and 0.38 states per eV and atom, with root-mean-square velocities of 2.36 and 2.70 × 10⁵ m/s. With one relaxation time, the current's spin polarisation is 6%, in favour of the minority spin.", "The remaining notes are on the crystal's structure and ground state.", "The magnetic order is undecided, since the lowest states are too close to rank with confidence. DFT often gives a metal weak moments that the real one lacks, so this one's may not be real."]}, "run_times": {"this_property": ["r²SCAN single point with band energies, 11 runs (22 atoms, 200 k-points, spin-polarised): from 66 s (bands at 96 k-points) to 4.0 min (bands at 320 k-points) on 16 vCPUs, summing to 33 min.", "BoltzTraP2, band interpolation and Boltzmann transport, 5 runs (22 atoms, 33 bands): from 5 s (45 irreducible k-points) to 17 s (1,404 irreducible k-points) on 4 vCPUs (AMD EPYC), summing to 39 s.", "Together these used 8.7 vCPU-hours."]}}